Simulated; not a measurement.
{"step": "Ru(C6H6)(chd)* + O* → Ru(C6H6)* + cyclo[CH(O)CH2CH2CHCHCH]*", "covered_by": "O*, 10 in the cell, or 5.9 a nm²", "abbreviations": {"chd": "1,3-cyclohexadiene, C6H8", "C6H6": "benzene, C6H6"}, "face": "Ru(10-15)", "about": "Part of a network of reactions for the thermal atomic layer deposition of Ru on itself. The slab was cut from the crystal at rev-vdW-DF2's lattice (a = 2.711, c = 4.276 Å), and is 7.2 Å thick, with its lowest 50% of atoms held. It has narrow (0001) terraces, between steps of both close-packed sorts. In rev-vdW-DF2's tests of this slab with Cl, CO and an adatom, a finer k-mesh than the energies' moved an energy of adsorption by up to 0.01 eV (0.6%), a wider cell (where the site was the same) by 0.01 eV (0.6%), and more held layers by 0.13 eV (7.0%), where the percentages are of those energies' mean size.", "method": "Plane-wave PAW DFT in our DFT code. rev-vdW-DF2 made the structures and vibrations, from starts that learned potentials proposed, and r²SCAN+rVV10, optB88-vdW and RPBE are single points on those structures. optB88-vdW is close kin to rev-vdW-DF2, so their agreement shows little. RPBE has no dispersion, so it binds large fragments too weakly, to the slab and to each other. A star marks what is adsorbed. Energies are electronic, with no zero-point energy unless they say so. PET-MAD ran with D3 dispersion. The slab is Ru100, with its lowest 50 atoms held, in a cell of 1.69 nm² by 27.5 Å, with a dipole correction. Its k-mesh is 2×2 shifted for structures and 2×2 shifted for energies, which are extrapolated from a Gaussian smearing of 0.2 eV. Each energy had a search for lower electronic states. rev-vdW-DF2's also tested for a magnet, and the other methods have spin only where it found one. In a bond or a structure the slab's atoms are marked (s) and the layer's (l), and z is from the slab's highest atom under the layer alone. Atoms count as bonded within 1.22 times the sum of their covalent radii plus 0.1 Å, and hollows of different stacking aren't told apart. Wavenumbers are with the slab held still, so by the reduced mass the stretch of a bond to one of its atoms is too low, by up to about half where that atom is much the lighter. The layer is held still too, so the stretch of a heavy atom's bond to one of its light atoms can be several times too low. The layer's copies are spectators, and whatever the equation names is added to them. Every structure has that same count, which stay whole on the slab but are arranged anew, and its energy is taken against the layer alone, as its own search arranged it, which needn't be the lowest way. What is added can squeeze the spectators into the rest of a small cell, which can cost more than on a wide face at this coverage. Only a metal atom that is added, bare or in a complex, may bond to spectators, and not if one of its ligands is their like. Any other bond to one counts as another species, and so as another step. Whether such a layer would form, or last at a process's temperature, isn't tested here. Each reactant and product is at its lowest found, in a cell of its own with the whole layer. But Ru(C6H6)(chd)* was sought by landing the free molecule, so a lower form may lie behind a barrier. A path may pass through such a form, and the values still count from the given one.", "the_layer_alone_in_rev-vdW-DF2": {"copies_by_their_bonds": {"O to 3 Ru": 8, "O to 2 Ru": 2}}, "search": "The learned potential PET-MAD began 64 scans, tried tops in 96 further arrangements of the spectators, and refined the lowest. Another search began from a low pose of Ru(C6H6)(chd)* that DFT had relaxed. DFT tried only the lowest few paths, and a lower one may exist. Moves between sites, of the spectators too, are taken to be faster than the step.", "known_errors": ["Against 15 barriers of small molecules on Ru, Rh, Ir and NiAl, derived from measurements (three are those of functionals that match molecular beams, one of them RPBE), the mean absolute error was 0.41 eV (46% of the mean size) in rev-vdW-DF2, 0.50 (55%) in r²SCAN+rVV10, 0.35 (39%) in optB88-vdW and 0.16 (18%) in RPBE. On average rev-vdW-DF2 put the 7 from the gas 0.56 eV (77%) too low, the 5 splittings on the surface 0.29 eV (31%) too low and the 3 recombinations 0.28 eV (22%) too high. In rev-vdW-DF2, 29 differences between them of over 0.2 eV (0.87 on average) were 58% off, and 86% had the right sign. So rev-vdW-DF2 missed our pass mark (0.2 eV and 25%, with differences under 50% off and 85% right in sign). RPBE met it. Trends between faces are barely tested. No measured case had a halogen, a precursor or a large ligand, or was on Mo or a silicide.", "In all 26 whole reactions that were checked against tabulated enthalpies (of metal halides, carbonyls and RuO₄), all four methods put the way from the gaseous precursor to the film too far uphill, by a mean 1.6 to 1.9 eV a molecule (47% to 57% of the mean size). Their spread doesn't show this error, and how it's shared among the steps is unknown.", "That check is of clean faces. Among spectators only two values were checked, water's binding among O on Ru and CO's barrier to burning among O on Rh (with 0.44 of a layer, against the measured 0.5), and the mean absolute error was 0.18 eV (20% of the mean size) in rev-vdW-DF2, 0.33 (37%) in r²SCAN+rVV10, 0.18 (21%) in optB88-vdW and 0.27 (30%) in RPBE. These are too few for a pass.", "A lower arrangement may exist. A fragment that is no step's reactant has seldom had such a start.", "Of 161 random states and tops on covered faces, a search twice as long from another seed found one lower by over 0.1 eV for 29 (18%), by 1.12 eV at most, and only a higher one for 25. It found one for 1 of the 2 that had none.", "In 14 random cases with no spin in the narrower cells, VASP's r²SCAN+rVV10 gave the saddles' heights over their two ends within 0.008 eV of this program's on average (1.0% of their mean size), and 0.04 eV at worst."], "outcome": "The top is a saddle that was converged on DFT's forces, with a negative curvature along its mode. DFT relaxations from its two sides gave the structures before and after it. Those could stop at 0.05 eV/Å, so either may be a shelf and no true minimum. It's the highest point of a path of several stages, not all of which DFT followed.", "top_above_the_reactants_eV": {"covered": {"rev-vdW-DF2": 1.92, "r²SCAN+rVV10": 1.9, "optB88-vdW": 1.76, "RPBE": 1.79, "range": "0.16 eV, 9% of their mean size (0.16 eV without RPBE)"}}, "rates": {"about": "By transition-state theory, at kT/h over the highest in free energy of the top and the two sides, with no tunnelling, diffusion or count of equivalent paths. Where two fragments meet, a constant is per site, and is to be multiplied by both coverages. The adsorbate's atoms vibrate harmonically on a rigid slab, with imaginary modes and those under 50 cm⁻¹ raised to that, which understates the entropy of what is loosely bound. They leave out the layer's own vibrations and the entropy of its arrangements. The products apart have no energy here, so no rise to them is counted.", "°C": [200, 300, 400], "forward": {"rev-vdW-DF2_zero_point_change_to_the_top_eV": 0.06, "rev-vdW-DF2_prefactor_over_the_top_at_300_°C_per_s": "3.5e+12", "log10_rate_constant_per_s": {"rev-vdW-DF2": [-8.5, -4.9, -2.3], "r²SCAN+rVV10": [-8.3, -4.7, -2.1], "optB88-vdW": [-6.9, -3.5, -1.1], "RPBE": [-7.2, -3.8, -1.4], "range": [1.6, 1.4, 1.2], "range_without_RPBE": [1.6, 1.4, 1.2]}}}, "in_rev-vdW-DF2": {"apart": {"Ru(C6H6)(chd)*": "Ru to 5 Ru; C to 1 Ru (×4); C to 2 Ru", "O*": "O to 3 Ru"}, "along_the_path": {"before": {"eV_against_the_top_on_the_structures_mesh": -0.03, "parting_Ru1–C4_Å": 2.46, "forming_C14–O28_Å": 1.46, "bonded": "Ru to 5 Ru; C to 2 Ru; C to 1 Ru (×5); O to 2 Ru"}, "top": {"eV_against_the_top_on_the_structures_mesh": 0.0, "parting_Ru1–C4_Å": 2.74, "forming_C14–O28_Å": 1.47, "bonded": "Ru to 5 Ru; C to 2 Ru; C to 1 Ru (×4); O to 2 Ru"}, "after": {"eV_against_the_top_on_the_structures_mesh": -0.05, "parting_Ru1–C4_Å": 3.17, "forming_C14–O28_Å": 1.47, "bonded": "Ru to 5 Ru; C to 1 Ru (×5); O to 2 Ru"}}, "at_the_top": {"bonds_to_the_slab_Å": {"Ru1–Ru(s)": [2.41, 2.56, 2.67, 2.69, 2.78], "C2–Ru(s)": [2.19, 2.48], "C16–Ru(s)": [2.26], "C18–Ru(s)": [2.33], "C20–Ru(s)": [2.45], "C22–Ru(s)": [2.25], "O28–Ru(s)": [2.09, 2.21]}, "own_bonds_Å": {"C2–C4": 1.47, "C4–C6": 1.38, "C6–C8": 1.51, "C8–C11": 1.53, "C2–C14": 1.53, "C11–C14": 1.52, "C16–C18": 1.44, "C18–C20": 1.46, "C20–C22": 1.41, "Ru1–C24": 2.39, "C22–C24": 1.47, "Ru1–C26": 2.2, "C16–C26": 1.45, "C24–C26": 1.44, "C14–O28": 1.47}, "bader_charge_e": -0.56, "bader_charges_e": {"Ru1": 0.2, "C2": -0.22, "C4": -0.09, "C6": -0.08, "C8": 0.04, "C11": 0.05, "C14": 0.44, "C16": -0.1, "C18": -0.14, "C20": -0.09, "C22": -0.09, "C24": -0.11, "C26": -0.11, "O28": -0.95}, "work_function_eV": {"the_layer_alone": 5.87, "with_it": 4.72}, "wavenumbers_cm-1": "42i 74 88 113 126 139 143 168 186 191 197 209 247 254 259 293 311 372 408 446 468 515 547 552 563 597 601 709 728 750 792 799 807 819 844 859 861 881 897 910 926 939 968 974 982 1005 1018 1039 1046 1120 1126 1142 1156 1162 1207 1244 1253 1286 1292 1310 1311 1326 1354 1361 1365 1401 1403 1423 1441 1515 2888 2907 2915 2925 2940 2969 2994 2998 3040 3048 3051 3069 3070 3192", "to_the_nearest_spectators_Å": ["H17–O(l) 2.13", "H5–O(l) 2.26", "H21–O(l) 2.27"]}}, "notes": ["Some of the clean face's values are from a cell of another width.", "The clean face's top is no saddle."], "doubts": ["Some of these results are doubtful; see the notes after them."], "notes_on_the_results": {"doubts": ["Ru(C6H6)(chd)* has a ring that lies on the surface, and holds its Ru by only one carbon, so it's well on the way to splitting.", "Ru(C6H6)(chd)* on the clean face has a ring that lies on the slab, and holds its Ru by only one carbon, so it's well on the way to splitting.", "In rev-vdW-DF2 2 of 4 starts of Ru(C6H6)(chd)* on the clean face didn't stay as they were. The lowest of those became Ru(chd)* + C6H6*, 0.92 eV below the given state, which may be short-lived.", "The new bond has already formed in the minimum before this top. DFT didn't follow the way there, so the barrier may be too low."]}, "run_times": ["a search for a fragment's layers with the learned potential PET-MAD (140 atoms): 4,876 s on 16 vCPUs (AMD EPYC).", "anneals by molecular dynamics, and relaxations with a learned potential, and not DFT (110 atoms): 48 s on one shared H100.", "relaxations with a learned potential, and not DFT (110 atoms): 1 s on one shared H100.", "rev-vdW-DF2 relaxation of a slab in our DFT code, 5 runs (110 atoms): 116 to 324 s each on 16 vCPUs (AMD EPYC, Intel Xeon).", "rev-vdW-DF2 single point on a slab in our DFT code, with a search for lower electronic states, 4 runs (110 to 138 atoms): 84 to 875 s each on 16 vCPUs (AMD EPYC, Intel Xeon).", "a search for a fragment's poses with the learned potential PET-MAD (127 atoms): 1,795 s on 16 vCPUs (AMD EPYC).", "a search for a step's saddles with the learned potential PET-MAD, 3 runs (128 to 138 atoms): 5,979 to 8,734 s each on 16 vCPUs (AMD EPYC).", "a search for a fragment's poses among spectators with the learned potential PET-MAD (137 atoms): 1,637 s on 16 vCPUs (Intel Xeon).", "rev-vdW-DF2 search for a saddle and its ends in our DFT code, with the learned potential PET-MAD choosing the steps, 2 runs (138 atoms): 3,073 to 14,748 s each on 16 vCPUs (AMD EPYC, Intel Xeon).", "r²SCAN+rVV10 single point on a slab in our DFT code, with a search for lower electronic states, 2 runs (110 to 138 atoms): 303 to 421 s each on 16 vCPUs (AMD EPYC).", "optB88-vdW single point on a slab in our DFT code, with a search for lower electronic states, 2 runs (110 to 138 atoms): 96 to 210 s each on 16 vCPUs (AMD EPYC, Intel Xeon).", "RPBE single point on a slab in our DFT code, with a search for lower electronic states, 2 runs (110 to 138 atoms): 110 to 164 s each on 16 vCPUs (Intel Xeon).", "rev-vdW-DF2 relaxation of a held top in our DFT code, with the learned potential PET-MAD choosing the steps (138 atoms): 465 s on 16 vCPUs (Intel Xeon).", "rev-vdW-DF2 force constants of an adsorbate by finite differences in our DFT code, 5 runs (138 atoms): 1,290 to 2,943 s each on 16 vCPUs (AMD EPYC, Intel Xeon)."]}